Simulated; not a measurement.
{"step": "cyclo[C(C(CH)(CH3))CCHC(CH3)(O)CHCH]* + O* → cyclo[C(C(C)(CH3))CCHC(CH3)(O)CHCH]* + OH*", "face": "Ru(10-11)", "about": "Part of a network of reactions for the thermal atomic layer deposition of Ru on itself. The slab was cut from the crystal at rev-vdW-DF2's lattice (a = 2.711, c = 4.276 Å), and is 6.5 Å thick, with its lowest 50% of atoms held. In rev-vdW-DF2 its surface energy is 10% above that of the lowest face that was tried, (0001). In rev-vdW-DF2's tests of this slab with Cl, CO and an adatom, a finer k-mesh than the energies' moved an energy of adsorption by up to 0.02 eV (1.0%), a wider cell (where the site was the same) by 0.008 eV (0.4%), and more held layers by 0.09 eV (4.8%), where the percentages are of those energies' mean size.", "method": "Plane-wave PAW DFT in our DFT code. rev-vdW-DF2 made the structures and vibrations, from starts that learned potentials proposed, and r²SCAN+rVV10, optB88-vdW and RPBE are single points on those structures. optB88-vdW is close kin to rev-vdW-DF2, so their agreement shows little, and RPBE has no dispersion, so it binds large fragments too weakly. A star marks what is adsorbed. Each fragment is alone in its cell on a clean face, where a film that grows is crowded and rough. Energies are electronic, with no zero-point energy unless they say so. The slab is Ru96, with its lowest 48 atoms held, in a cell of 1.59 nm² by 25 Å, with a dipole correction. Its k-mesh is 2×2 shifted for structures and 2×2 shifted for energies, which are extrapolated from a Gaussian smearing of 0.2 eV. Each energy had a search for lower electronic states. rev-vdW-DF2's also tested for a magnet, and the other methods have spin only where it found one. Wavenumbers are with the slab held still, so by the reduced mass the stretch of a bond to one of its atoms is too low, by up to about half where that atom is much the lighter. Reactants and products are each at their lowest found, and apart, from runs that aren't among those timed here. Atoms count as bonded within 1.22 times the sum of their covalent radii plus 0.1 Å, and hollows of different stacking aren't told apart.", "search": "The learned potential PET-MAD began 18 scans and 40 guesses with the bonds half made, and refined the lowest, which it also tried at 24 other places. Another learned potential climbed from 32 copies of the lowest tops. DFT tried 4 of the lowest paths, and a lower one may exist. Moves between sites and conformers are taken to be faster than the step. One calculator jumped between all these structures, which is the likely cause of any warning on its trajectory's energy.", "known_errors": ["Against 15 barriers of small molecules on Ru, Rh, Ir and NiAl, derived from measurements (three are those of functionals that match molecular beams, one of them RPBE), the mean absolute error was 0.41 eV (46% of the mean size) in rev-vdW-DF2, 0.50 (55%) in r²SCAN+rVV10, 0.35 (39%) in optB88-vdW and 0.16 (18%) in RPBE. On average rev-vdW-DF2 put the 7 from the gas 0.56 eV (77%) too low, the 5 splittings on the surface 0.29 eV (31%) too low and the 3 recombinations 0.28 eV (22%) too high. In rev-vdW-DF2, 29 differences between them of over 0.2 eV (0.87 on average) were 58% off, and 86% had the right sign. So rev-vdW-DF2 missed our pass mark (0.2 eV and 25%, with differences under 50% off and 85% right in sign). RPBE met it. Trends between faces are barely tested. No measured case had a halogen, a precursor or a large ligand, or was on Mo or a silicide.", "A random 162 steps were searched again on PET-MAD alone, about three times as hard and from another seed. In rev-vdW-DF2 its top was over 0.1 eV lower (about 14% of a typical barrier) in 24, and that much higher in 11. Only 10 of the lower ones were converged saddles that lead to the products, and those were at most 0.5 eV lower.", "As a test of the program alone, VASP made r²SCAN+rVV10 single points on the same structures for 1099 steps of smaller fragments without spin. Its barriers differed from our DFT code's by a mean 0.004 eV (0.6% of their mean size), and by at most 0.03."], "outcome": "The top is a saddle that was converged on DFT's forces, with a negative curvature along its mode. DFT relaxations from its two sides gave the structures before and after it. Those could stop at 0.05 eV/Å, so either may be a shelf and no true minimum.", "top_above_the_reactants_eV": {"rev-vdW-DF2": 1.75, "r²SCAN+rVV10": 1.81, "optB88-vdW": 1.83, "RPBE": 1.83, "range": "0.08 eV, 4% of their mean size (0.08 eV without RPBE)"}, "reaction_energy_eV": {"rev-vdW-DF2": 0.4, "r²SCAN+rVV10": 0.31, "optB88-vdW": 0.43, "RPBE": 0.55, "range": "0.24 eV, 57% of their mean size (0.12 eV without RPBE)", "signs": "agree"}, "rates": {"about": "By transition-state theory, at kT/h over the highest in free energy of the top and the two sides, with no tunnelling, diffusion or count of equivalent paths. Where two fragments meet, a constant is per site, and is to be multiplied by both coverages. The adsorbate's atoms vibrate harmonically on a rigid slab, with imaginary modes and those under 50 cm⁻¹ raised to that, which understates the entropy of what is loosely bound.", "°C": [200, 300, 400], "forward": {"rev-vdW-DF2_zero_point_change_to_the_top_eV": -0.16, "rev-vdW-DF2_prefactor_over_the_top_at_300_°C_per_s": "1.3e+13", "log10_rate_constant_per_s": {"rev-vdW-DF2": [-3.9, -0.8, 1.3], "r²SCAN+rVV10": [-4.5, -1.4, 0.9], "optB88-vdW": [-4.7, -1.5, 0.7], "RPBE": [-4.7, -1.5, 0.7], "range": [0.8, 0.7, 0.6], "range_without_RPBE": [0.8, 0.7, 0.6]}}, "backward": {"rev-vdW-DF2_zero_point_change_to_the_top_eV": -0.16, "rev-vdW-DF2_prefactor_over_the_top_at_300_°C_per_s": "4.6e+12", "log10_rate_constant_per_s": {"rev-vdW-DF2": [0.0, 2.2, 3.8], "r²SCAN+rVV10": [-1.6, 0.9, 2.7], "optB88-vdW": [-0.5, 1.8, 3.4], "RPBE": [0.8, 2.9, 4.4], "range": [2.4, 2.0, 1.7], "range_without_RPBE": [1.6, 1.3, 1.1]}}}, "in_rev-vdW-DF2": {"apart": {"cyclo[C(C(CH)(CH3))CCHC(CH3)(O)CHCH]*": "C to 3 Ru; C to 1 Ru (×4); C to 2 Ru (×2); O to 2 Ru", "O*": "O to 3 Ru", "cyclo[C(C(C)(CH3))CCHC(CH3)(O)CHCH]*": "C to 4 Ru; C to 1 Ru (×5); C to 2 Ru; O to 2 Ru", "OH*": "O to 3 Ru"}, "along_the_path": {"before": {"eV_against_the_top_on_the_structures_mesh": -1.67, "parting_C1–H2_Å": 1.11, "forming_H2–O22_Å": 3.12, "bonded": "C to 3 Ru; C to 1 Ru (×4); C to 2 Ru (×2); O to 2 Ru; O to 3 Ru"}, "top": {"eV_against_the_top_on_the_structures_mesh": 0.0, "parting_C1–H2_Å": 1.42, "forming_H2–O22_Å": 1.32, "bonded": "C to 3 Ru; C to 1 Ru (×4); C to 2 Ru (×2); O to 2 Ru; O to 3 Ru"}, "after": {"eV_against_the_top_on_the_structures_mesh": -0.97, "parting_C1–H2_Å": 3.16, "forming_H2–O22_Å": 0.97, "bonded": "C to 3 Ru; C to 1 Ru (×4); C to 2 Ru (×2); O to 2 Ru; O to 3 Ru"}}, "at_the_top": {"bonds_to_the_slab_Å": {"C1–Ru(s)": [2.08, 2.11, 2.15], "C3–Ru(s)": [2.13], "C8–Ru(s)": [2.42, 2.51], "C9–Ru(s)": [2.04, 2.11], "C10–Ru(s)": [2.16], "O17–Ru(s)": [2.09, 2.12], "C18–Ru(s)": [2.22], "C20–Ru(s)": [2.21], "O22–Ru(s)": [2.02, 2.12, 2.28]}, "own_bonds_Å": {"C1–C3": 1.47, "C3–C4": 1.5, "C3–C8": 1.47, "C8–C9": 1.47, "C9–C10": 1.43, "C10–C12": 1.52, "C12–C13": 1.52, "C12–O17": 1.48, "C12–C18": 1.53, "C8–C20": 1.45, "C18–C20": 1.48}, "bader_charge_e": -2.09, "bader_charges_e": {"C1": -0.58, "C3": -0.07, "C4": 0.04, "C8": -0.09, "C9": -0.25, "C10": -0.13, "C12": 0.43, "C13": 0.02, "O17": -0.92, "C18": -0.14, "C20": -0.12, "O22": -0.91}, "work_function_eV": {"clean": 5.2, "with_it": 4.53}, "d_band_centre_of_the_bonded_atoms_when_clean_eV": -1.38, "largest_move_of_a_slab_atom_Å": 0.18, "wavenumbers_cm-1": "1698i 116 137 150 171 191 193 220 228 248 278 303 311 325 378 410 415 445 482 495 500 517 551 562 571 584 628 664 720 778 794 811 824 863 902 923 954 992 1009 1025 1032 1098 1128 1176 1197 1233 1244 1277 1283 1342 1350 1351 1366 1417 1422 1423 1434 2915 2937 2976 2978 2986 3008 3017 3021 3043", "structure_Å": "C1 0.00 0.00 1.39; H2 -1.09 -0.85 1.74; C3 1.29 0.11 2.09; C4 1.59 1.12 3.16; H5 1.34 0.72 4.15; H6 2.66 1.39 3.16; H7 1.00 2.04 3.00; C8 2.15 -1.05 1.80; C9 1.36 -2.23 1.40; C10 1.72 -3.55 1.83; H11 0.93 -4.25 2.12; C12 3.09 -3.81 2.41; C13 3.06 -4.20 3.88; H14 2.41 -5.08 4.02; H15 2.66 -3.37 4.48; H16 4.07 -4.44 4.24; O17 3.71 -4.93 1.65; C18 4.05 -2.67 2.07; H19 5.01 -2.76 2.60; C20 3.56 -1.28 2.01; H21 4.17 -0.50 2.47; O22 -1.82 -1.89 1.42; Ru(s) -1.00 0.88 -0.22; Ru(s) -0.15 -1.70 0.14; Ru(s) 1.59 0.50 0.02; Ru(s) 3.64 -1.19 -0.21; Ru(s) 1.86 -3.35 -0.31; Ru(s) 4.55 -3.69 0.16; Ru(s) 2.73 -5.84 0.05; Ru(s) -2.74 -1.24 -0.26; Ru(s) -1.90 -3.70 0.03"}}, "notes": ["Whatever has over nine atoms other than H is in a wider cell than the rest. Each energy is taken against its own cell's clean slab."], "run_times": ["a search for a fragment's poses with the learned potential PET-MAD (117 atoms): 980 s on 16 vCPUs (Intel Xeon).", "a search for a step's saddles with the learned potential PET-MAD (118 atoms): 2,802 s on 16 vCPUs (Intel Xeon).", "rev-vdW-DF2 search for a saddle and its ends in our DFT code, with the learned potential PET-MAD choosing the steps, 2 runs (118 atoms): 1,098 to 1,564 s each on 16 vCPUs (AMD EPYC, Intel Xeon).", "rev-vdW-DF2 relaxation of a slab in our DFT code (96 atoms): 107 s on 16 vCPUs (Intel Xeon).", "rev-vdW-DF2 single point on a slab in our DFT code, with a search for lower electronic states, 3 runs (96 to 118 atoms): 45 to 667 s each on 16 vCPUs (AMD EPYC, Intel Xeon).", "r²SCAN+rVV10 single point on a slab in our DFT code, with a search for lower electronic states, 2 runs (96 to 118 atoms): 422 to 466 s each on 16 vCPUs (AMD EPYC, Intel Xeon).", "optB88-vdW single point on a slab in our DFT code, with a search for lower electronic states, 2 runs (96 to 118 atoms): 58 to 104 s each on 16 vCPUs (AMD EPYC, Intel Xeon).", "RPBE single point on a slab in our DFT code, with a search for lower electronic states, 2 runs (96 to 118 atoms): 39 to 73 s each on 16 vCPUs (AMD EPYC, Intel Xeon).", "searches for saddles and their ends with a learned potential, and not DFT (118 atoms): 17 s on one shared H100.", "rev-vdW-DF2 force constants of an adsorbate by finite differences in our DFT code, 4 runs (118 atoms): 1,184 to 3,862 s each on 16 vCPUs (AMD EPYC, Intel Xeon)."]}